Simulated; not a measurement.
{"material": "Al0.75Sc0.25N with Hf on 6.25% of the cation sites and compensating vacancies on 2.08% of the cation sites, stress-free", "wanted": "its permittivity, stiffness and piezoelectric constants", "series": ["Wurtzites with 3 Hf on cation sites and 1 cation vacancy, in a cell of 48 formula units, stress-free: the host changes", "Al0.75Sc0.25N with 3 X on cation sites and 1 cation vacancy, in a cell of 48 formula units, stress-free: the element X changes", "Al0.75Sc0.25N with 3n Hf on cation sites and n cation vacancies, in a cell of 48 formula units, stress-free: the number n changes"], "method": "Plane-wave PAW DFT in our DFT code, at 0 K, in a neutral periodic cell of 48 formula units, Al32Sc12Hf3N48, with a smooth cutoff centred at 570 eV (510 in HSE06). Structures were searched with the learned potential PET-MAD, and relaxed on the forces of r²SCAN+rVV10. The cations are in one fixed quasi-random arrangement. Vacancies and guest anions are on the lowest sites that a search of the stress-free phase found. The cell's a and c are relaxed, and it keeps its hexagonal shape. Values in r²SCAN, PBEsol, LDA and HSE06 are each relaxed again in that functional, on its own lattice. Gaps are between the last filled and the first empty level on four k-points that include Γ, after a search for lower electronic states. Optical permittivities and Born charges are by perturbation theory, on k-points that our DFT code refines. The ions' harmonic response, the stiffness and the Berry phases are by finite differences on the k-point (¼, ¼, ¼), and in HSE06 on those four points.", "definitions": "Permittivities are relative and at fixed strain, stiffnesses are at fixed field, and piezoelectric constants are the proper ones. All are those of one domain, with no part from moving walls, hopping defects or a change of phase. Axis 3 is c, from a cation to the anion that it bonds along c, and the tensors are averaged about it. d33f = e33/C33 and e31f = e31 − e33·C13/C33 are a clamped film's, kt² = e33²/(e33² + ε₀·ε33·C33), and the sound speed is the longitudinal one at open circuit. The effective polar frequency is that at which one vibration with all the Born charges' strength would give the ions' part of the permittivity. The shifts are means along axis 3, for a field or a strain along it, and linearity is tested only there. Coordinations are Hoppe's effective ones.", "known_errors": ["Mean errors of r²SCAN+rVV10 against measurements at room temperature, with marks that were set beforehand: undoped wurtzites' stiffness, 5% on 15 values (mark 10%); undoped wurtzites' piezoelectric constants, 17% on 6 values (mark 20%); undoped wurtzites' static permittivity, 8% on 5 values (mark 15%); AlScN's stiffness, 5% on 14 values (mark 10%) and 8% on 6 changes with doping (mark 50%); AlScN's piezoelectric constants e, 10% on 11 values (mark 20%) and 22% on 2 changes with doping (mark 50%); AlScN's piezoelectric constants d, 13% on 7 values (mark 30%); d33 in wurtzite alloys other than AlScN, 57% on 4 values (mark 30%), which misses; their gain in d33, 37% on 6 changes with doping (mark 50%); AlN alloys' coupling, 36% on 7 values (mark 30%) and 65% on 2 changes with doping (mark 50%), which misses; AlN alloys' sound speed, 6% on 5 values (mark 7%) and 20% on 3 changes with doping (mark 50%); AlN alloys' static permittivity, 19% on 8 values (mark 20%); wurtzites' optical permittivity, 12% on 11 values (mark 10%) and 37% on 5 changes with doping (mark 50%), which misses.", "For AlN and its alloys alone, the sizes were off by these amounts: static permittivity −35 to +15% (9 values); constants e −13 to +24% (14 values); constants d −22 to +28% (9 values); coupling −4 to +94% (7 values); stiffness −16 to +14% (19 values); optical permittivity −6 to −3% (3 values).", "Most alloys' measured values are films' or resonators', and laboratories differ by up to about half, so that error may not all be the method's. Strained films, GaN's piezoelectric constants and hosts other than AlN, GaN and ZnO weren't checked against measurements.", "Against denser k-meshes, in three alloys, the semilocal permittivities, stiffnesses and e33 moved by 0.2% at most, and the shears' e by under 2%.", "In 8 polar cells VASP, along our DFT code's patterns of shifts, differed on average by 12.6% in the ions' part of ε33, 1.2% in e33 and 0.3% in C33.", "In 12 nitride alloys, the standard deviation between two or three quasi-random arrangements was 0 to 8% in e33, 1 to 12% in d33f and 0 to 5% in ε33."], "phases": {"wurtzite": {"static_permittivity_33": {"r²SCAN+rVV10": 14.9, "r²SCAN": 14.98, "PBEsol": 16.12, "LDA": 15.78, "HSE06": 14.77}, "static_permittivity_11": {"r²SCAN+rVV10": 9.45, "r²SCAN": 9.49, "PBEsol": 10.02, "LDA": 9.84, "HSE06": 9.27}, "optical_permittivity_33": {"r²SCAN+rVV10": 5.28, "r²SCAN": 5.26, "PBEsol": 5.81, "LDA": 5.76, "HSE06": 5.02}, "optical_permittivity_11": {"r²SCAN+rVV10": 4.99, "r²SCAN": 4.96, "PBEsol": 5.43, "LDA": 5.38, "HSE06": 4.76}, "e33_C_per_m2": {"r²SCAN+rVV10": 2.72, "r²SCAN": 2.66, "PBEsol": 2.93, "LDA": 3.03, "HSE06": 2.77}, "e31_C_per_m2": {"r²SCAN+rVV10": -0.68, "r²SCAN": -0.65, "PBEsol": -0.71, "LDA": -0.76, "HSE06": -0.66}, "e15_C_per_m2": {"r²SCAN+rVV10": -0.21, "r²SCAN": -0.2, "PBEsol": -0.22, "LDA": -0.23, "HSE06": -0.2}, "d33_pm_per_V": {"r²SCAN+rVV10": 20.8, "r²SCAN": 20.0, "PBEsol": 28.0, "LDA": 28.6, "HSE06": 21.8}, "d31_pm_per_V": {"r²SCAN+rVV10": -7.3, "r²SCAN": -6.9, "PBEsol": -9.7, "LDA": -10.0, "HSE06": -7.5}, "d15_pm_per_V": {"r²SCAN+rVV10": -2.0, "r²SCAN": -1.9, "PBEsol": -2.2, "LDA": -2.2, "HSE06": -1.9}, "d33f_pm_per_V": {"r²SCAN+rVV10": 12.39, "r²SCAN": 12.17, "PBEsol": 15.23, "LDA": 15.16, "HSE06": 12.9}, "e31f_C_per_m2": {"r²SCAN+rVV10": -2.26, "r²SCAN": -2.16, "PBEsol": -2.64, "LDA": -2.8, "HSE06": -2.3}, "thickness_coupling_kt2_percent": {"r²SCAN+rVV10": 20.3, "r²SCAN": 19.6, "PBEsol": 23.8, "LDA": 24.7, "HSE06": 21.4}, "C33_GPa": {"r²SCAN+rVV10": 219, "r²SCAN": 219, "PBEsol": 192, "LDA": 200, "HSE06": 214}, "C11_GPa": {"r²SCAN+rVV10": 306, "r²SCAN": 305, "PBEsol": 288, "LDA": 302, "HSE06": 307}, "C12_GPa": {"r²SCAN+rVV10": 154, "r²SCAN": 150, "PBEsol": 151, "LDA": 161, "HSE06": 152}, "C13_GPa": {"r²SCAN+rVV10": 128, "r²SCAN": 125, "PBEsol": 127, "LDA": 135, "HSE06": 127}, "C44_GPa": {"r²SCAN+rVV10": 107, "r²SCAN": 107, "PBEsol": 101, "LDA": 106, "HSE06": 109}, "sound_speed_along_c_km_per_s": {"r²SCAN+rVV10": 8.34, "r²SCAN": 8.32, "PBEsol": 7.99, "LDA": 8.09, "HSE06": 8.31}, "gap_eV": {"r²SCAN+rVV10": 2.86, "r²SCAN": 2.88, "PBEsol": 2.48, "LDA": 2.46, "HSE06": 3.75}, "lattice_constants_A": {"r²SCAN+rVV10": [3.274, 4.925], "r²SCAN": [3.276, 4.942], "PBEsol": [3.282, 4.902], "LDA": [3.258, 4.851], "HSE06": [3.276, 4.923]}, "what_explains_them_in_r²SCAN+rVV10": {"c_over_a": 1.505, "mean_u": 0.404, "least_and_most_buckling_of_a_column_A": [0.06, 0.59], "volume_per_cation_site_A3": 22.85, "density_g_per_cm3": 3.952, "by_element": {"Al": {"coordination": 4.0, "bond_A": 1.901, "bader_charge_e": 2.5, "born_charge_11_33_e": [2.64, 2.76], "shift_against_N_pm_per_MV_per_cm": 0.3, "shift_against_N_pm_per_percent_of_strain": 1.17}, "Sc": {"coordination": 4.0, "bond_A": 2.085, "bader_charge_e": 1.89, "born_charge_11_33_e": [3.0, 3.37], "shift_against_N_pm_per_MV_per_cm": 0.56, "shift_against_N_pm_per_percent_of_strain": 2.29}, "Hf": {"coordination": 4.5, "bond_A": 2.086, "bader_charge_e": 2.36, "born_charge_11_33_e": [3.64, 4.55], "shift_against_N_pm_per_MV_per_cm": 0.59, "shift_against_N_pm_per_percent_of_strain": 1.55}, "N": {"coordination": 3.7, "bond_A": 1.942, "bader_charge_e": -2.28, "born_charge_11_33_e": [-2.74, -2.97]}}, "largest_shear_stress_that_the_held_shape_leaves_GPa": 0.4, "vacancies'_and_guest_anions'_sites": [{"what": "cation vacancy", "bonded_sites": ["N", "N", "N", "N"], "nearest_dopant_A": 3.1}], "effective_polar_frequency_11_33_per_cm": [611, 449], "ions'_part_of_the_permittivity_33": {"linear": 9.62, "between fields of ±1 MV/cm": 9.6}, "with_the_ions_clamped": {"e33_C_per_m2": -0.42, "C33_GPa": 378}, "ions'_part_of_e33_C_per_m2": {"linear": 3.13, "between strains of ±0.5%": 3.14}}}}, "changes": {"from": "AlN with Sc on 25% of the cation sites, stress-free", "the wurtzite phase's static permittivity along c": {"r²SCAN+rVV10": 2.93, "r²SCAN": 3.0, "PBEsol": 3.32, "LDA": 3.2, "HSE06": 2.91, "methods_agree_on_the_sign": "yes"}, "the wurtzite phase's e33, in C/m²": {"r²SCAN+rVV10": 0.47, "r²SCAN": 0.49, "PBEsol": 0.57, "LDA": 0.54, "HSE06": 0.5, "methods_agree_on_the_sign": "yes"}, "the wurtzite phase's d33 with its plane clamped, in pm/V": {"r²SCAN+rVV10": 3.33, "r²SCAN": 3.51, "PBEsol": 4.68, "LDA": 4.32, "HSE06": 3.7, "methods_agree_on_the_sign": "yes"}, "the wurtzite phase's thickness coupling kt², in %": {"r²SCAN+rVV10": 4.2, "r²SCAN": 4.6, "PBEsol": 5.8, "LDA": 5.2, "HSE06": 4.8, "methods_agree_on_the_sign": "yes"}, "the wurtzite phase's C33, in GPa": {"r²SCAN+rVV10": -29, "r²SCAN": -32, "PBEsol": -32, "LDA": -30, "HSE06": -32, "methods_agree_on_the_sign": "yes"}}, "r²SCAN+rVV10_structure_of_the_wurtzite_phase": {"cell_A": [[9.821, 0.0, 0.0], [0.0, 11.34, 0.0], [0.0, 0.0, 9.851]], "fractional_positions": {"Al": "0.9993 0.0042 0.0050; 0.1610 0.2508 0.0032; 0.9998 0.1626 0.2536; 0.1641 0.4062 0.2496; 0.9963 0.9998 0.5050; 0.1523 0.2533 0.5030; 0.9969 0.1631 0.7570; 0.1647 0.4177 0.7564; 0.0004 0.4913 0.0003; 0.1573 0.9225 0.2580; 0.0066 0.4987 0.5045; 0.1596 0.7546 0.5140; 0.9920 0.6688 0.7559; 0.1603 0.9221 0.7523; 0.3297 0.1719 0.2660; 0.5023 0.4065 0.2684; 0.5076 0.2419 0.4998; 0.3325 0.4954 0.0083; 0.5000 0.7560 0.0020; 0.5067 0.9233 0.2610; 0.5121 0.7572 0.5055; 0.5013 0.9155 0.7491; 0.8394 0.2450 0.0060; 0.6672 0.1607 0.2569; 0.6734 0.9975 0.5084; 0.8377 0.2339 0.5042; 0.6730 0.1577 0.7529; 0.8353 0.7574 0.0009; 0.8337 0.9248 0.2591; 0.8306 0.7549 0.5066; 0.6745 0.6818 0.7520; 0.8420 0.9175 0.7512", "Sc": "0.1619 0.7522 0.9796; 0.3284 0.0040 0.0060; 0.4988 0.2524 0.9965; 0.3296 0.9931 0.4861; 0.3259 0.1678 0.7313; 0.5073 0.4186 0.7095; 0.3353 0.6742 0.2433; 0.3290 0.4984 0.4804; 0.3379 0.6668 0.7395; 0.6722 0.9954 0.9924; 0.8255 0.4087 0.2734; 0.6636 0.6694 0.2524", "Hf": "0.0001 0.6686 0.2457; 0.8392 0.4125 0.7135; 0.6695 0.5029 0.9745", "N": "0.9982 0.0024 0.1979; 0.1641 0.2447 0.1981; 0.0012 0.1589 0.4452; 0.1503 0.4091 0.4380; 0.0012 0.0032 0.6967; 0.1404 0.2606 0.6948; 0.0003 0.1659 0.9504; 0.1665 0.4170 0.9514; 0.0054 0.4921 0.1936; 0.1623 0.7661 0.1922; 0.0004 0.6655 0.4550; 0.1439 0.9083 0.4478; 0.0143 0.5121 0.6979; 0.1505 0.7575 0.7131; 0.9811 0.6543 0.9525; 0.1542 0.9281 0.9426; 0.3302 0.0041 0.2291; 0.4995 0.2426 0.2133; 0.3253 0.1775 0.4632; 0.4982 0.4004 0.4600; 0.3308 0.9853 0.7003; 0.5174 0.2362 0.6947; 0.3184 0.1752 0.9432; 0.4880 0.4238 0.9372; 0.3331 0.4852 0.2092; 0.4989 0.7706 0.1920; 0.3325 0.6892 0.4637; 0.5171 0.9179 0.4512; 0.3184 0.4932 0.6905; 0.5160 0.7572 0.6973; 0.3448 0.6592 0.9624; 0.4941 0.9106 0.9397; 0.6685 0.0007 0.2045; 0.8329 0.2360 0.2002; 0.6716 0.1590 0.4494; 0.8547 0.3996 0.4859; 0.6716 0.9944 0.7058; 0.8331 0.2273 0.6952; 0.6803 0.1711 0.9436; 0.8491 0.4026 0.9435; 0.6536 0.4888 0.1911; 0.8377 0.7670 0.1929; 0.6716 0.6886 0.4502; 0.8364 0.9195 0.4522; 0.6794 0.5183 0.7461; 0.8387 0.7556 0.6994; 0.6686 0.6879 0.9535; 0.8528 0.9127 0.9420"}}, "run_times": ["one phase's search with PET-MAD, and its r²SCAN+rVV10 relaxations in our DFT code (95 atoms): 389 s on 4 vCPUs (AMD EPYC).", "one phase's search with PET-MAD, and its r²SCAN+rVV10 relaxations in our DFT code (95 atoms): 400 s on 8 vCPUs (AMD EPYC).", "r²SCAN+rVV10 relaxations and responses to fields and strains, for 1 phase, in our DFT code (95 atoms): 666 s on 16 vCPUs (AMD EPYC).", "the phases relaxed again in r²SCAN, in our DFT code, with steps from PET-MAD (95 atoms): 33 s on 8 vCPUs (AMD EPYC).", "r²SCAN relaxations and responses to fields and strains, for 1 phase, in our DFT code (95 atoms): 397 s on 16 vCPUs (AMD EPYC).", "the phases relaxed again in PBEsol, in our DFT code, with steps from PET-MAD (95 atoms): 31 s on 8 vCPUs (AMD EPYC).", "PBEsol relaxations and responses to fields and strains, for 1 phase, in our DFT code (95 atoms): 389 s on 16 vCPUs (AMD EPYC).", "the phases relaxed again in LDA, in our DFT code, with steps from PET-MAD (95 atoms): 34 s on 8 vCPUs (AMD EPYC).", "LDA relaxations and responses to fields and strains, for 1 phase, in our DFT code (95 atoms): 259 s on 16 vCPUs (AMD EPYC).", "HSE06 relaxations and responses to fields and strains, for 1 phase, in our DFT code (95 atoms): 168 s on one H200."]}